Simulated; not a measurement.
{"formula": "Mg6Ni2Ag", "space_group": "Immm", "property": "plasma frequency and Fermi velocity", "method": {"name": "r²SCAN", "program": "The DFT code and BoltzTraP2 26.3.1", "known_error": "In our tests on 28 metals, its plasma frequencies missed the measured ones by 13% in the median and were mostly too high, most of all in the magnets Fe and FeSn, at 1.7 and 2.6 times the measured."}, "notes": ["BoltzTraP2 interpolated the bands from 15625 irreducible k-points. The sums over the Fermi surface are at 300 K, without spin–orbit coupling. The plasma frequency is Drude's, unscreened. All electrons are taken to have one mean free path λ, which isn't calculated. Correlations that make electrons heavier are left out."], "values": {"plasma_frequency_eV": 4.58, "rms_fermi_velocity_1e5_m_per_s": 6.05, "resistivity_times_mean_free_path_1e-16_ohm_m2": 15.2, "lowest_plasma_frequency_eV": 4.22, "highest_plasma_frequency_eV": 5.05, "resistivity_times_mean_free_path_along_best_axis_1e-16_ohm_m2": 13.3, "resistivity_times_mean_free_path_along_worst_axis_1e-16_ohm_m2": 16.7}, "structure": {"cell": {"a": 8.236, "b": 8.534, "c": 9.189}, "sites": [["Mg", "8l", 0, 0.2029, 0.171], ["Mg", "8m", 0.2951, 0, 0.2459], ["Mg", "8n", 0.3147, 0.2812, 0], ["Ni", "4e", 0.1487, 0, 0], ["Ni", "4i", 0, 0, 0.3759], ["Ag", "2b", 0, 0.5, 0.5], ["Ag", "2d", 0.5, 0, 0.5]], "relaxed_in": "r²SCAN", "starting_structure": "a calculated one from the Alexandria database"}, "ground_state": {"method": "r²SCAN", "program": "dft", "energy_above_hull_meV_per_atom": 23, "magnetic_order": "none"}, "notes_on_the_results": {"notes": ["The plasma frequency is 5.05 eV along b, 4.42 along c and 4.22 along a, with a root mean square of 4.58. On their own k-mesh, these sums have 0.39 states per eV and atom at the Fermi level.", "The resistivity times λ is 13.3 × 10⁻¹⁶ Ω m² along b, 16.0 along c and 16.7 along a, with a harmonic mean of 15.2."]}, "run_times": {"this_property": ["r²SCAN single point with band energies, 31 runs (18 atoms, 192 k-points): from 12 s (bands at 46 k-points) to 2.4 min (bands at 982 k-points) on 16 vCPUs, summing to 30 min.", "BoltzTraP2, band interpolation and Boltzmann transport, 5 runs (18 atoms, 7 bands): from 3 s (46 irreducible k-points) to 22 s (1,963 irreducible k-points) on 4 vCPUs (Intel Xeon), summing to 42 s.", "BoltzTraP2, band interpolation and Boltzmann transport, 2 runs (18 atoms, 7 bands): 99 s (5,373 irreducible k-points) and 15 min (15,625 irreducible k-points) on 32 vCPUs.", "Together these used 17 vCPU-hours."]}}